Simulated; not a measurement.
{"formula": "YFe9Al2", "space_group": "P4/mbm", "property": "orbital make-up of the electronic states", "method": {"name": "r²SCAN, with Löwdin's projections of the states", "program": "our DFT code", "known_error": "In our tests on 61 crystals, our DFT code and VASP agreed within 0.05 eV on a centre and 1 point on a share nine times in ten, but another choice of orbitals often changes a share by 10 to 60% of itself, and typically moves a centre by 0.1 eV, or by 0.3 for an early metal's d and 0.7 for a metal's p."}, "notes": ["Our DFT code projects the states on free atoms' orbitals, made orthogonal by Löwdin's method, and our own script averages over energy, so counts and shares are approximate.", "A shell's centre is the mean energy of the middle 80% of its filled states, over all its element's atoms, and its marks are the means around their 10% and 90% points. Its count includes its share of the bonds, so a formally empty shell has one too.", "Energies are from the Fermi level, and states are counted down to −12 eV, or −17 for Y 4d and Al 3p. A shell may have gaps between its marks, so its centre is a mean and needn't be a level. Weight in a distant band can pull a mark far out, and the centre too.", "Densities of states are of both spins, and are converged to about 5%, except beside narrow peaks and in dips. Those at the Fermi level are averaged over about 0.1 eV, so beside a steep edge they take in its tail.", "The rest of the states lies in shells that aren't named, such as most elements' outer s, or in no orbital, as between the atoms. Most metals' empty p shells aren't projected on, so their neighbours' counts and shares take in part of that weight.", "The d shell of Y is wide enough to take in part of the neighbours' states, so its weight in the filled states and at the Fermi level can be too high.", "The remaining notes are on the crystal's structure and ground state.", "r²SCAN puts the magnetic metals Cr, Fe and Co too low in energy beside many of their compounds, so one that has been made can seem unstable, most of all where that element is among its competing phases.", "r²SCAN can give a metal moments that are too large, or that the real one lacks, and can choose the wrong order."], "values": {"filled_shells": {"Y 4d": {"electrons_per_atom": 2.3, "centre_eV": -2.34, "lower_mark_eV": -5.3, "upper_mark_eV": -0.4}, "Fe 3d": {"electrons_per_atom": 6.7, "centre_eV": -2.67, "lower_mark_eV": -4.6, "upper_mark_eV": -0.9}, "Al 3p": {"electrons_per_atom": 2.7, "centre_eV": -3.32, "lower_mark_eV": -6.3, "upper_mark_eV": -0.7}}, "states_at_the_fermi_level_per_eV_per_atom": 0.68, "mean_states_per_eV_per_atom_in_ranges_from_the_fermi_level": {"−1.5 to 0 eV": 1.03, "−0.3 to 0 eV": 0.67, "0 to 0.3 eV": 0.74, "0 to 1.5 eV": 0.78}, "shares_at_the_fermi_level_percent": {"Fe 3d": 70, "Y 4d": 7, "Al 3p": 6, "the rest": 17}, "states_at_the_fermi_level_per_eV_per_atom_of_its_element": {"Y 4d": 0.55, "Fe 3d": 0.64, "Al 3p": 0.25}}, "structure": {"cell": {"a": 8.276, "c": 4.869}, "sites": [["Y", "2a", 0, 0, 0], ["Fe", "2c", 0, 0.5, 0.5], ["Fe", "8j", 0.0673, 0.2115, 0.5], ["Fe", "8k", 0.1769, 0.6769, 0.2475], ["Al", "4g", 0.3799, 0.8799, 0]], "relaxed_in": "r²SCAN", "starting_structure": "a calculated one from the Alexandria database"}, "ground_state": {"method": "r²SCAN", "program": "our DFT code", "energy_above_hull_meV_per_atom": 78, "magnetic_order": "antiferromagnetic"}, "notes_on_the_results": {"notes": ["Within 1.5 eV of the Fermi level the density of states, per eV and atom and averaged over about 0.1 eV, is highest (1.82) at −1.30 eV. It stays above half of that from −1.83 to −0.63 eV, which reaches beyond those 1.5 eV. Within 1.5 eV of the Fermi level it is lowest (0.57) at −0.35 eV."]}, "run_times": {"this_property": ["Our DFT code, r²SCAN single point with density of states (48 atoms, 100 k-points, 448-point k-mesh for the density of states, spin-polarised): 6.6 min on 16 vCPUs (Intel Xeon)."]}}